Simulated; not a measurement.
{"formula": "MgSiO3", "space_group": "Pbca", "property": "effective masses", "method": {"name": "r²SCAN without spin–orbit coupling or phonons, as the bare bands' conductivity masses, averaged over each edge's carriers at 300 K", "program": "The DFT code and BoltzTraP2 26.3.1", "known_error": "We have no test on bands as narrow as its holes', whose masses depend strongly on the functional, and whose real carriers often hop as small polarons, while in our tests the electrons' masses of 12 semiconductors were 8% off HSE06's."}, "notes": ["A carrier's mass is the harmonic mean over directions.", "The distance to the next band is the least at one k-point, among the states within 0.1 eV of the edge.", "The remaining notes are on the crystal's structure and ground state.", "The gap in r²SCAN is typically 20 to 30% too narrow, by our tests."], "values": {"electron_mass_mₑ": 0.44, "electron_masses_by_direction_mₑ": {"along a": 0.41, "along c": 0.45, "along b": 0.48}, "electron_density_of_states_mass_mₑ": 0.44, "effective_density_of_conduction_states_at_300_K_per_cm3": 7.4e+18, "conduction_bottom_at": "Γ", "distance_to_the_next_conduction_band_eV": 0.34, "hole_mass_mₑ": 6.6, "hole_masses_by_direction_mₑ": {"along a": 2.9, "along c": 18, "along b": 20}, "hole_density_of_states_mass_mₑ": 8.9, "effective_density_of_valence_states_at_300_K_per_cm3": 6.7e+20, "valence_top_at": "Γ", "distance_to_the_next_valence_band_eV": 0.0}, "structure": {"cell": {"a": 5.174, "b": 18.238, "c": 8.811}, "sites": [["Mg", "8c", 0.1359, 0.1241, 0.1543], ["Mg", "8c", 0.143, 0.1232, 0.5128], ["Si", "8c", 0.0497, 0.7284, 0.6582], ["Si", "8c", 0.2004, 0.0265, 0.8373], ["O", "8c", 0.0327, 0.6833, 0.1596], ["O", "8c", 0.0412, 0.6889, 0.4973], ["O", "8c", 0.1062, 0.5525, 0.6939], ["O", "8c", 0.1674, 0.1969, 0.7213], ["O", "8c", 0.1882, 0.5674, 0.9827], ["O", "8c", 0.1987, 0.5623, 0.3402]], "relaxed_in": "r²SCAN", "starting_structure": "a measured one from the Crystallography Open Database"}, "ground_state": {"method": "r²SCAN", "program": "dft", "energy_above_hull_meV_per_atom": 0, "magnetic_order": "none"}, "notes_on_the_results": {"notes": ["Two bands meet at the valence top."]}, "run_times": {"this_property": ["r²SCAN single point with band energies, 7 runs (80 atoms, 12 k-points): from 15 s (bands at 1 k-point) to 3.0 min (bands at 320 k-points) on 16 vCPUs (AMD EPYC), summing to 9.2 min.", "BoltzTraP2, band interpolation and Boltzmann transport (80 atoms, 10 bands, 230 irreducible k-points): 7 s on 4 vCPUs (Intel Xeon).", "Together these used 2.5 vCPU-hours."]}}